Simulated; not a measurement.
{"formula": "Ca5MgSe6", "space_group": "C2/m", "property": "refractive index and optical absorption", "method": {"name": "r²SCAN+rVV10 by independent particles, moved to HSE06's gap, without excitons, local fields, phonons or spin–orbit coupling", "program": "dft", "known_error": "In our tests on 54 crystals with direct gaps over 1.2 eV, it missed the refractive index measured below the gap by 3% on average, while Abbe numbers were about a quarter too high, and absorption near the edge was often only half the measured."}, "notes": ["The onsets share the error of HSE06's gap. In our tests on 150 semiconductors to which it gave 1 to 4 eV, HSE06 missed the measured gap by 0.3 eV on average, and was up to about 1 eV too narrow in ionic ones.", "Coordinates of k are in the reciprocal axes of the conventional cell.", "The remaining notes are on the crystal's structure and ground state.", "The gap in r²SCAN+rVV10 is typically 20 to 30% too narrow, by our tests."], "caution": "Some of these results are doubtful; see the notes after them.", "structure": {"cell": {"a": 7.151, "b": 12.388, "c": 7.148, "beta": 109.49}, "sites": [["Ca", "2a", 0, 0, 0], ["Ca", "4g", 0, 0.3319, 0], ["Ca", "4h", 0, 0.1663, 0.5], ["Mg", "2d", 0, 0.5, 0.5], ["Se", "4i", 0.2591, 0, 0.7428], ["Se", "8j", 0.2426, 0.3386, 0.7437]], "relaxed_in": "r²SCAN+rVV10", "starting_structure": "a calculated one from the Alexandria database"}, "values": {"refractive_index_at_long_wavelengths": 2.28, "electronic_permittivity": 5.19, "refractive_index_at_589_nm": 2.39, "birefringence_at_long_wavelengths": 0.0, "birefringence_at_589_nm": 0.0, "abbe_number": 16, "onset_of_direct_absorption_at_1_per_μm_eV": 3.95, "onset_above_band_gap_eV": 0.87, "onset_of_direct_absorption_at_10_per_μm_eV": 4.13, "direct_absorption_at_589_nm_per_μm": 0, "efficiency_of_an_ideal_solar_cell_0.5_μm_thick_by_direct_absorption_percent": 0.1}, "ground_state": {"method": "r²SCAN+rVV10", "program": "dft", "energy_above_hull_meV_per_atom": 19, "magnetic_order": "none"}, "notes_on_the_results": {"notes": ["Every transition is moved up by 0.49 eV, which makes the least direct gap 3.71 eV, as in HSE06. The band gap in HSE06 is 3.08 eV, and without phonons nothing is absorbed between the two.", "The transition across r²SCAN+rVV10's least direct gap, at a point near k = (0, 0.85, 0), is weak: its Kane energy 2|p|²/m is 0.02 eV, as a mean over polarisations. The first transition at that point whose mean Kane energy is 1 eV or more lies 0.47 eV higher.", "The polarisations' onsets lie close together: their spread, from where one reaches 1 per μm to where all do, is 0.01 eV.", "Up to 11 eV, the mean ε₂, smoothed, has peaks of 7.2 at 5.3 eV and 9.1 at 6.6 eV.", "Sunlight (AM1.5G) offers 1.5 mA/cm² above the band gap of 3.08 eV, of which a film 500 nm thick on a mirror, with no reflection at its front, absorbs 0.0 by direct transitions. With only the radiative loss of a perfect absorber with that gap, a film's efficiency would be 0.1%. With so indirect a gap a real film also absorbs with a phonon's help, as silicon does, and could be far more efficient.", "Spin–orbit coupling, which is left out, narrows the least direct gap by 0.14 eV, and may move the onsets by as much."]}, "run_times": {"this_property": ["HSE06 single point with band energies (12 atoms, 36 k-points, bands at 2 k-points): 33 s on 16 vCPUs (AMD EPYC).", "r²SCAN+rVV10 single point with independent-particle optics, 2 runs (12 atoms, 4×4×4 k-mesh): 42 s (1 k-point for the optics, 50 empty bands) and 22 min (80 empty bands) on 4 vCPUs (AMD EPYC).", "Together these used 1.7 vCPU-hours."]}}